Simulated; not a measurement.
{"formula": "(VO)2F4·3H2O", "space_group": "C2/c", "property": "Bader charges", "method": {"name": "r²SCAN+U+rVV10 (U = 1 eV on V), with Bader's analysis of the density", "program": "our DFT code", "known_error": "In our tests on over 100 crystals, our DFT code's and VASP's mean charges of an element differed by 0.01 e in the median, and by about 0.3 e at most, in perchlorates, where our DFT code's match a calculation with all the electrons."}, "notes": ["Sites are numbered by element in the order of the structure's list, and are given only where an element's atoms differ by 0.05 e or more.", "A Bader charge is not an oxidation state: in a salt it's usually smaller, and in an alloy it also counts how the atoms share the space.", "Our own script averages the atoms' charges, and gives any maximum of the density on a bond between two like atoms of a non-metal or metalloid to those atoms.", "The remaining notes are on the crystal's structure and ground state.", "r²SCAN+U+rVV10 can choose the wrong magnetic order, or give one to a crystal that really has none.", "A U can give moments to a compound with one d electron that really has none, as it does the metal SrVO₃, and VO₂, whose ions really pair."], "values": {"mean_charges_e": {"V": 2.22, "O": -1.08, "H": 0.66, "F": -0.75}, "charges_of_unlike_sites_e": {"O1": -1.23, "O2": -0.82, "O3": -1.25}, "mean_basin_volumes_Å3": {"V": 7.3, "O": 16.2, "H": 1.6, "F": 12.9}}, "structure": {"cell": {"a": 14.178, "b": 4.8, "c": 9.439, "beta": 103.13}, "sites": [["V", "8f", 0.1822, 0.1976, 0.1195], ["O", "4e", 0, 0.795, 0.25], ["O", "8f", 0.0956, 0.3474, 0.1704], ["O", "8f", 0.1031, 0.0642, 0.4743], ["H", "8f", 0.0433, 0.3326, 0.7141], ["H", "8f", 0.0633, -0.0187, 0.383], ["H", "8f", 0.1332, 0.2382, 0.4536], ["F", "8f", 0.1983, 0.4562, 0.9672], ["F", "8f", 0.2085, 0.1252, 0.7446]], "relaxed_in": "r²SCAN+U+rVV10 (U = 1 eV on V)", "starting_structure": "a measured one from the Crystallography Open Database"}, "ground_state": {"method": "r²SCAN+U+rVV10", "program": "our DFT code", "energy_above_hull_meV_per_atom": 0, "magnetic_order": "antiferromagnetic"}, "notes_on_the_results": {"notes": ["The remaining notes are on the crystal's structure and ground state.", "Its volume ends 6% smaller than in the measured structure from which it began. The calculation leaves out thermal and zero-point expansion."]}, "run_times": {"this_property": ["Our DFT code, r²SCAN+U+rVV10 single point with Bader charges (34 atoms, 120 k-points, spin-polarised): 56 s on 16 vCPUs (AMD EPYC)."]}}